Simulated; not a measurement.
{"formula": "Zn8TeSe7", "space_group": "F-43m", "property": "surface energy and band edges", "of": {"face": "(1 1 0)", "terminations": ["Zn4TeSe3, with Zn4Se4 at 2.02 Å beneath it as cut", "Zn4Se4, with Zn4TeSe3 at 2.02 Å beneath it as cut"]}, "method": {"name": "r²SCAN on a slab, with HSE06 for the band edges that are marked so", "program": "dft", "known_error": "In our tests on ten faces, ionisation energies were on average 0.4 eV off in HSE06 and 0.8 in r²SCAN, and up to 1.1 and 1.7 too low (MgO), and seven faces' affinities 0.3 and 0.4 eV off on average, and up to 0.9 and 1.2; the surface energy is untested."}, "notes": ["The cut breaks 7.6 Zn–Se (2.45 to 2.48 Å) and 1.1 Zn–Te (2.58 Å) bonds per nm², for the two new faces together.", "The slab's two sides differ, so its energy and stress are their means, and any pair of numbers is in the order of the terminations.", "The slab is bare and stoichiometric. A learned potential (PET-OMat) chose its cut and starting positions, from which r²SCAN relaxed it, with its middle held. A reconstruction may have been missed.", "The remaining notes are on the crystal's structure and ground state.", "The gap in r²SCAN is typically 20 to 30% too narrow, by our tests.", "With spin–orbit coupling a gap in r²SCAN is usually too narrow, so it needn't be nearer the real one than the gap without."], "structure": {"cell": {"a": 11.449}, "sites": [["Zn", "16e", 0.1299, 0.1299, 0.1299], ["Zn", "16e", 0.6247, 0.6247, 0.6247], ["Te", "4a", 0, 0, 0], ["Se", "4b", 0.5, 0.5, 0.5], ["Se", "24g", 0.5005, 0.25, 0.25]], "relaxed_in": "r²SCAN", "starting_structure": "an ordered model of a disordered alloy, made by putting other elements into a structure from the Materials Project or the Crystallography Open Database and relaxing it with the learned potential PET-OMat", "slab": {"atoms": 80, "thickness_A": 20.2, "surface_cell": {"a": 8.1, "b": 11.45, "gamma": 90.0}}}, "values": {"mean_surface_energy_J_per_m2": 0.38, "ionisation_energy_eV": [5.78, 5.75], "electron_affinity_eV": [4.17, 4.14], "ionisation_energy_hse06_eV": [6.11, 6.07], "electron_affinity_hse06_eV": [3.98, 3.94], "mean_tensile_surface_stress_averaged_over_directions_N_per_m": 0.4, "outer_atoms_move_out_from_slab_middle_A": [{"Zn": -0.52, "Se": {"least": 0.05, "greatest": 0.16}, "Te": 0.44}, {"Zn": {"least": -0.54, "greatest": -0.4}, "Se": 0.13}]}, "ground_state": {"method": "r²SCAN", "program": "dft", "energy_above_hull_meV_per_atom": 13, "magnetic_order": "none"}, "notes_on_the_results": {"notes": ["The values leave out spin–orbit coupling, which takes the crystal's gap from 1.60 to 1.44 eV, and can move both band edges."]}, "run_times": {"this_property": ["The learned potential PET-OMat, first guess at the structure, which DFT may not use (16 atoms): 8 s on 4 vCPUs (Intel Xeon).", "The learned potential PET-OMat, screening and relaxations of candidate slabs, 3 runs (at most 128 atoms): from 39 s to 4.2 min (both of those: 1 face) on 16 vCPUs, summing to 8.4 min.", "r²SCAN single point, 12 runs: from 19 s (32 atoms, 9 k-points, cell with vacuum) to 6.6 min (96 atoms, 21 k-points, cell with vacuum) on 16 vCPUs (AMD EPYC), summing to 24 min.", "r²SCAN single point, 4 runs: from 15 s (16 atoms, 36 k-points) to 52 s (16 atoms, 90 k-points) on 4 vCPUs (AMD EPYC), summing to 2.0 min.", "r²SCAN relaxation in a fixed cell, 4 runs (4 k-points, cell with vacuum): from 23 s (32 atoms, 4 steps) to 43 s (80 atoms, 4 steps) on 16 vCPUs (AMD EPYC), summing to 2.1 min.", "r²SCAN single point with band energies, 2 runs (cell with vacuum): 80 s (48 atoms, 9 k-points, bands at 16 k-points) and 2.5 min (80 atoms, 6 k-points, bands at 14 k-points) on 16 vCPUs (AMD EPYC).", "r²SCAN single point with band energies (16 atoms, 3×3×3 k-mesh, bands at 1 k-point): 12 s on 4 vCPUs (AMD EPYC).", "HSE06 single point (16 atoms, 3×3×3 k-mesh): 24 s on 16 vCPUs (AMD EPYC).", "HSE06 single point, 2 runs (4 k-points, cell with vacuum): 13 min (32 atoms) and 48 min (48 atoms) on 16 vCPUs (AMD EPYC).", "Together these used 27 vCPU-hours.", "These runs were for 4 cuts of its faces together."]}}